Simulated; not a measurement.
{"film": "amorphous In–Ga–Zn oxide (In:Ga:Zn = 2:1:1)", "defect": "an oxygen vacancy", "method": "Plane-wave PAW DFT in VASP 6.6.1, with the potentials In_d, Ga_d_GW, Zn, O and H, at 450 eV, in a periodic amorphous cell of about 72 metal atoms, made self-consistent at the one k-point (¼, ¼, ¼). Each run begins with a rough one in PBEsol, which in a charged cell gives a BRMIX warning, as it starts from neutral atoms. Every run is a single point at a structure that r²SCAN relaxed in our DFT code, in a cell that a learned potential had quenched. A defect's structure is a minimum from a search about one site. It needn't be the lowest there, nor its charge the stable one. The cell has one defect for about 100 O, and a uniform background cancels any charge. Its O are matched to the perfect film's by the least movement, which also names any vacant site, and a distance from the defect is from the nearest of that site and its H. The O K edge is the absorption of X-rays by one O's 1s electron, in the dipole approximation, as the mean of three polarisations. The cell is made self-consistent, without spin, with a whole 1s electron or half of one taken from that O and from the cell, in the meta-GGA r²SCAN or LAK. With that density held, the empty levels are found at four special k-points. A line's energy is its level, plus the cost in total energy of the whole hole in the same functional, plus one constant for each method, which puts crystalline ZnO's highest peak at 537.6 eV, the median of seven published spectra, which span 1.1 eV. Lines are Gaussians, 1 eV wide at half height, and there are no vibrations or excitations of a second electron. Everything is for 528 to 548 eV. The edge is where the cross-section first reaches 0.25 Mb, the mean energy is weighted by it, and a peak is a maximum that stands out by 3% of the highest. An initial-state shift is the depth of r²SCAN's 1s level with no hole, less the mean in the perfect cell. For that, the levels of the half of the atoms that lie furthest from the defect are aligned with the perfect cell's. The O is the hydroxyl's, or at a vacancy the one within 4 Å whose level the vacancy changes most, up or down. It's compared with the O at the same site of the perfect film. A film's spectrum would be the mean over all its O. In, Ga and Zn count as bonded to O within 2.65, 2.35 and 2.5 Å, and to H within 2.45, 2.2 and 2.25, and H to O within 1.3.", "film's_making": "The film is modelled by 8 cubic, periodic and stoichiometric cells of 171 atoms, with no surface and no hydrogen of their own. A learned potential cooled each from a melt, at 10 K/ps from 1,900 to 700 K, at no pressure. r²SCAN relaxed the cells to zero pressure, though a cube keeps a shear stress of about 1 GPa, and aged them: it put a vacancy (neutral, and +2) or a proton at each O, or a hydride beside each metal atom, relaxed, undid that and relaxed again, and kept any form that was over 0.04 eV lower with no O–O or metal–metal bond. A wider search can still find lower ones. A sputtered or ALD film isn't made so, and its structure may differ.", "known_errors": "At three sites in r²SCAN with a whole hole, a 3×3×3 mesh in place of the four k-points changed the cross-section by 1% on average, and moved the edge and peaks by at most 0.1 eV, though a faint peak can come or go. No larger cell was tried, and no second code has repeated a spectrum.", "lab_check": "Six measured peaks of crystalline β-Ga₂O₃, In₂O₃ and Mg(OH)₂ were compared with our nearest ones. On the scale that we had fixed beforehand, from the highest peaks of ZnO and MgO, r²SCAN's with a whole hole were 1.0 eV off on average, or 30% of the peaks' spacing, which misses our bar of 15%. That matched different peaks of MgO, so after seeing the spectra we set the scale here on ZnO alone. On it the miss is 0.5 eV (15%) with a whole hole in either functional, which is no fresh test. Half a hole does as well on the oxides, but gives no separate first peak in the hydroxide. The heights weren't checked, and we found no measured spectrum of a film like these or of a defect.", "series": "O K edges: oxygen vacancies in amorphous In–Ga–Zn oxide (In:Ga:Zn = 2:1:1)", "cell": {"name": "cell 4, site 159", "atoms_with_no_defect": "In36 Ga18 Zn18 O99", "side_Å": 13.0, "film's_density_g/cm³": 6.1}, "charge": "0", "metals_about_the_vacant_site_in_the_perfect_film": "In4", "atoms_within_4_Å_of_the_defect_or_described_below,_by_their_numbers_in_this_cell,_xyz_in_Å": "the vacant site: 0.00 0.00 0.00; In 17: 1.00 -1.43 0.74; In 13: -1.85 -0.84 0.95; O 138: 2.22 0.33 0.90; In 4: 0.88 -0.53 -2.35; In 20: 1.12 1.91 1.48; O 153: 0.78 -2.38 -1.21; O 140: -0.20 2.82 0.21; O 126: -1.24 -0.65 -2.58; Zn 65: -2.53 0.70 -1.75; O 141: -3.32 0.25 -0.10; O 148: 0.17 -2.05 2.63; O 142: 1.24 1.54 -2.73; O 84: -2.41 -2.44 -0.45; O 87: 0.46 1.00 3.31; Zn 55: -0.04 3.07 -1.68; O 83: 3.04 -0.29 -1.88; O 104: -2.61 0.63 2.53; In 24: -1.21 -2.90 -2.16; O 93: 2.83 -2.19 1.45; O 89: -1.85 2.42 -2.40", "about_this_form": ["In r²SCAN this form's highest filled level lies 0.3 to 0.7 eV under the conduction edge. "], "O": "atom 87", "is": "the most changed O within 4 Å", "neighbours_(and_how_many_O_each_metal_has)": "In at 2.08 Å (6 O), In at 2.15 Å (4 O), In at 2.15 Å (5 O), In at 2.57 Å (5 O)", "from_the_defect_Å": 3.49, "in_the_perfect_film": "In at 2.07 Å (6 O), In at 2.11 Å (5 O), In at 2.12 Å (5 O)", "moved_from_there_Å": 0.28, "initial-state_shift_in_r²SCAN_eV": 0.17, "of_which_the_change_from_the_perfect_film_eV": 0.43, "absorption_in_the_perfect_film": {"cross-section_in_Mb_at_every_0.5_eV_from_528_eV": {"r²SCAN, whole hole": "0.00 0.00 0.00 0.00 0.02 0.06 0.17 0.35 0.58 0.79 0.90 0.90 0.88 0.86 0.76 0.56 0.48 0.53 0.60 0.63 0.61 0.53 0.52 0.59 0.57 0.51 0.46 0.41 0.39 0.37 0.39 0.41 0.47 0.53 0.49 0.39 0.34 0.30 0.30 0.32 0.32", "r²SCAN, half a hole": "0.00 0.00 0.00 0.02 0.05 0.13 0.24 0.37 0.55 0.78 0.89 0.86 0.99 1.11 0.93 0.69 0.63 0.67 0.74 0.76 0.67 0.62 0.69 0.73 0.69 0.64 0.56 0.51 0.46 0.44 0.43 0.47 0.58 0.62 0.55 0.47 0.39 0.35 0.36 0.37 0.37", "LAK, whole hole": "0.00 0.00 0.00 0.00 0.02 0.07 0.18 0.37 0.58 0.76 0.85 0.86 0.87 0.89 0.74 0.53 0.45 0.51 0.58 0.63 0.60 0.51 0.49 0.55 0.54 0.49 0.44 0.40 0.39 0.38 0.40 0.42 0.47 0.51 0.46 0.38 0.32 0.29 0.29 0.31 0.32"}, "peaks_in_eV_(and_Mb)": {"r²SCAN, whole hole": "533.2 (0.91), 537.6 (0.63), 539.6 (0.59), 544.5 (0.53)", "r²SCAN, half a hole": "534.4 (1.11), 537.3 (0.77), 539.4 (0.73), 544.4 (0.63)", "LAK, whole hole": "534.4 (0.89), 537.6 (0.63), 539.7 (0.56), 544.5 (0.51)"}, "edge_eV": {"r²SCAN, whole hole": 531.24, "r²SCAN, half a hole": 531.04, "LAK, whole hole": 531.2}, "mean_energy_eV": {"r²SCAN, whole hole": 538.35, "r²SCAN, half a hole": 538.45, "LAK, whole hole": 538.33}}, "absorption_with_the_defect": {"cross-section_in_Mb_at_every_0.5_eV_from_528_eV": {"r²SCAN, whole hole": "0.00 0.00 0.00 0.00 0.01 0.05 0.16 0.35 0.63 0.86 1.00 1.08 1.00 0.84 0.73 0.59 0.44 0.42 0.47 0.52 0.51 0.50 0.53 0.56 0.54 0.49 0.48 0.47 0.45 0.41 0.36 0.33 0.35 0.39 0.43 0.46 0.45 0.44 0.43 0.43 0.42", "r²SCAN, half a hole": "0.00 0.00 0.00 0.01 0.04 0.11 0.21 0.38 0.64 0.85 1.08 1.19 1.13 1.11 0.97 0.70 0.55 0.56 0.59 0.61 0.62 0.62 0.66 0.66 0.61 0.60 0.60 0.57 0.52 0.46 0.41 0.39 0.42 0.47 0.51 0.51 0.49 0.48 0.49 0.49 0.48", "LAK, whole hole": "0.00 0.00 0.00 0.00 0.01 0.06 0.18 0.38 0.65 0.83 0.96 1.03 0.96 0.84 0.72 0.55 0.40 0.40 0.45 0.49 0.49 0.49 0.51 0.53 0.51 0.47 0.47 0.45 0.43 0.40 0.36 0.34 0.36 0.40 0.44 0.46 0.45 0.42 0.42 0.43 0.42"}, "peaks_in_eV_(and_Mb)": {"r²SCAN, whole hole": "533.5 (1.08), 539.6 (0.57), 545.5 (0.46)", "r²SCAN, half a hole": "533.5 (1.19), 539.3 (0.67)", "LAK, whole hole": "533.4 (1.03), 539.5 (0.53), 545.5 (0.46)"}, "edge_eV": {"r²SCAN, whole hole": 531.27, "r²SCAN, half a hole": 531.14, "LAK, whole hole": 531.21}, "mean_energy_eV": {"r²SCAN, whole hole": 538.43, "r²SCAN, half a hole": 538.43, "LAK, whole hole": 538.44}}, "change_from_the_perfect_film_eV": {"edge": {"r²SCAN, whole hole": 0.03, "r²SCAN, half a hole": 0.1, "LAK, whole hole": 0.01}, "mean energy": {"r²SCAN, whole hole": 0.08, "r²SCAN, half a hole": -0.03, "LAK, whole hole": 0.11}}, "run_times": ["r²SCAN ground state, with core levels and field gradients, in VASP, 2 runs (170 to 171 atoms): 723 to 772 s each on 16 vCPUs (AMD EPYC).", "r²SCAN single point with a core hole, and its absorption at that density, in VASP, 2 runs (170 to 171 atoms): 2,003 to 2,106 s each on 16 vCPUs (Intel Xeon).", "r²SCAN single point with half a core hole, and its absorption at that density, in VASP, 2 runs (170 to 171 atoms): 1,696 to 1,963 s each on 16 vCPUs (AMD EPYC).", "LAK single point with a core hole, and its absorption at that density, in VASP, 2 runs (170 to 171 atoms): 1,974 to 3,144 s each on 16 vCPUs (AMD EPYC, Intel Xeon).", "LAK ground state, with core levels and field gradients, in VASP, 2 runs (170 to 171 atoms): 632 to 1,054 s each on 16 vCPUs (AMD EPYC)."]}